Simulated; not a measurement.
{"formula": "CsMgAs", "space_group": "P4/nmm", "property": "refractive index and optical absorption", "method": {"name": "r²SCAN+rVV10 by independent particles, moved to HSE06's gap, without excitons, local fields, phonons or spin–orbit coupling", "program": "dft", "known_error": "In our tests on 54 crystals with direct gaps over 1.2 eV, it missed the refractive index measured below the gap by 3% on average, while Abbe numbers were about a quarter too high, and absorption near the edge was often only half the measured."}, "notes": ["The onsets share the error of HSE06's gap. In our tests on 150 semiconductors to which it gave 1 to 4 eV, HSE06 missed the measured gap by 0.3 eV on average, and was up to about 1 eV too narrow in ionic ones.", "The remaining notes are on the crystal's structure and ground state.", "The gap in r²SCAN+rVV10 is typically 20 to 30% too narrow, by our tests."], "caution": "Some of these results are doubtful; see the notes after them.", "values": {"refractive_index_at_long_wavelengths": 2.56, "electronic_permittivity": 6.55, "refractive_index_at_589_nm": 2.89, "refractive_index_at_589_nm_by_polarisation": {"across c": 2.93, "along c": 2.8}, "birefringence_at_long_wavelengths": 0.049, "birefringence_at_589_nm": 0.131, "abbe_number": null, "onset_of_direct_absorption_at_1_per_μm_eV": 2.08, "onset_above_band_gap_eV": 0.27, "onset_of_direct_absorption_at_10_per_μm_eV": 2.92, "direct_absorption_at_589_nm_per_μm": 1.2, "efficiency_of_an_ideal_solar_cell_0.5_μm_thick_by_direct_absorption_percent": 16.9}, "structure": {"origin_choice": 2, "cell": {"a": 4.615, "c": 8.511}, "sites": [["Cs", "2c", 0.25, 0.25, 0.3605], ["Mg", "2a", 0.75, 0.25, 0], ["As", "2c", 0.25, 0.25, 0.8309]], "relaxed_in": "r²SCAN+rVV10", "starting_structure": "a calculated one, made by putting other elements into a structure from the Materials Project or the Crystallography Open Database and relaxing it with the learned potential PET-OMat"}, "ground_state": {"method": "r²SCAN+rVV10", "program": "dft", "energy_above_hull_meV_per_atom": 0, "magnetic_order": "none"}, "notes_on_the_results": {"notes": ["Every transition is moved up by 0.35 eV, which makes the least direct gap 1.87 eV, as in HSE06. The band gap in HSE06 is 1.80 eV, and without phonons nothing is absorbed between the two.", "The transition across r²SCAN+rVV10's least direct gap, at Γ, is forbidden or nearly so: its Kane energy 2|p|²/m is under 0.01 eV. The first transition at that point whose mean Kane energy is 1 eV or more lies 0.48 eV higher.", "Some polarisation reaches 1 per μm at 2.05 eV, and at 2.82 eV all of them do, a spread of 0.77 eV. By axis, it is first reached at 2.05 eV across c and 2.82 eV along c. In between, the strongest absorption falls back to 1.5 per μm, at 2.30 eV.", "Up to 9 eV, the mean ε₂, smoothed by 0.1 eV, has a peak of 14 at 4.5 eV.", "Light of 589 nm lies above the direct gap, so the index there is the real part of a complex one, which we haven't tested and which can change fast with the wavelength. The mean index rises by 0.2701 from 656 to 486 nm, for an Abbe number of 7.0, which doesn't count, since the crystal absorbs at or near those wavelengths.", "Sunlight (AM1.5G) offers 19.5 mA/cm² above the band gap of 1.80 eV, of which a film 500 nm thick on a mirror, with no reflection at its front, absorbs 12.3 by direct transitions. With only the radiative loss of a perfect absorber with that gap, a film's efficiency would be 16.9%.", "Spin–orbit coupling, which is left out, narrows the band gap by 0.10 eV, and may move the onsets by as much.", "The remaining notes are on the crystal's structure and ground state.", "The crystal's strongest bonds, judged by their lengths, formed layers before its relaxation, and now form a three-dimensional network."]}, "run_times": {"this_property": ["HSE06 single point with band energies (6 atoms, 108 k-points, bands at 2 k-points): 9 s on 16 vCPUs (AMD EPYC 9R45).", "r²SCAN+rVV10 single point with independent-particle optics (6 atoms, 100 k-points, 50-point k-mesh for the optics, 67 bands, k·p interpolation between the k-points): 27 s on 4 vCPUs (Intel Xeon).", "r²SCAN+rVV10 single point with independent-particle optics (6 atoms, 100 k-points, 1 k-point for the optics, 12 empty bands): 13 s on 4 vCPUs (Intel Xeon).", "Together these used 5.1 vCPU-minutes."]}}